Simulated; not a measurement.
{"formula": "C14H14N4O2", "space_group": "P-1", "property": "orbital make-up of the electronic states", "method": {"name": "r²SCAN+rVV10, with Löwdin's projections of the states", "program": "our DFT code", "known_error": "In our tests on 61 crystals, our DFT code and VASP agreed within 0.05 eV on a centre and 1 point on a share nine times in ten, but another choice of orbitals often changes a share by 10 to 60% of itself, and typically moves a centre by 0.1 eV, or by 0.3 for an early metal's d and 0.7 for a metal's p."}, "notes": ["Our DFT code projects the states on free atoms' orbitals, made orthogonal by Löwdin's method, and our own script averages over energy, so counts and shares are approximate.", "A shell's centre is the mean energy of the middle 80% of its filled states, over all its element's atoms, and its marks are the means around their 10% and 90% points. Its count includes its share of the bonds, so a formally empty shell has one too.", "Energies are from the valence-band top, and states are counted down to −12 eV. A shell may have gaps between its marks, so its centre is a mean and needn't be a level. Weight in a distant band can pull a mark far out, and the centre too.", "The shares of the highest filled and the lowest empty state are means over any states that are degenerate with them. Those within 0.3 eV can differ, since a flatter band nearby can outweigh that state.", "The rest of the states lies in shells that aren't named, such as most elements' outer s, or in no orbital, as between the atoms.", "The remaining notes are on the crystal's structure and ground state.", "In a crystal of molecules, the gap in r²SCAN+rVV10 was typically 35 to 45% narrower than by G₀W₀ in our tests."], "caution": "Some of these results are doubtful; see the notes after them.", "structure": {"cell": {"a": 7.417, "b": 8.366, "c": 10.106, "alpha": 76.84, "beta": 89.38, "gamma": 81.74}, "sites": [["C", "2i", -0.0017, 0.172, 0.1326], ["C", "2i", 0.04, 0.3233, 0.9077], ["C", "2i", 0.1046, 0.6533, 0.3248], ["C", "2i", 0.1845, 0.391, 0.9493], ["C", "2i", 0.1896, 0.1944, 0.3184], ["C", "2i", 0.2221, 0.8352, 0.0435], ["C", "2i", 0.2392, 0.3568, 0.0891], ["C", "2i", 0.241, 0.4934, 0.8302], ["C", "2i", 0.2901, 0.9181, 0.4772], ["C", "2i", 0.3119, 0.0303, 0.3552], ["C", "2i", 0.4044, 0.7671, 0.5117], ["C", "2i", 0.4524, 0.991, 0.2701], ["C", "2i", 0.4336, 0.1597, 0.6956], ["C", "2i", 0.4584, 0.2732, 0.5751], ["H", "2i", 0.0834, 0.5732, 0.4229], ["H", "2i", 0.0712, 0.7824, 0.3313], ["H", "2i", 0.0646, 0.1916, 0.3758], ["H", "2i", 0.1848, 0.949, 0.5464], ["H", "2i", 0.2009, 0.8828, 0.1346], ["H", "2i", 0.2463, 0.6273, 0.2971], ["H", "2i", 0.2597, 0.2924, 0.3388], ["H", "2i", 0.2547, 0.9327, 0.9598], ["H", "2i", 0.3325, 0.7306, 0.0615], ["H", "2i", 0.3515, 0.5663, 0.8202], ["H", "2i", 0.3243, 0.1875, 0.7624], ["H", "2i", 0.3854, 0.6803, 0.6063], ["H", "2i", 0.3705, 0.3916, 0.5498], ["H", "2i", 0.4742, 0.0799, 0.177], ["O", "2i", 0.0768, 0.9276, 0.7859], ["O", "2i", 0.3583, 0.4165, 0.1366], ["N", "2i", 0.0164, 0.3841, 0.7726], ["N", "2i", 0.0547, 0.7822, 0.0043], ["N", "2i", 0.1405, 0.2433, 0.1732], ["N", "2i", 0.1408, 0.489, 0.7243]], "relaxed_in": "r²SCAN+rVV10", "starting_structure": "a measured one from the Crystallography Open Database"}, "values": {"filled_shells": {"C 2p": {"electrons_per_atom": 2.7, "centre_eV": -4.81, "lower_mark_eV": -9.1, "upper_mark_eV": -0.8}, "H 1s": {"electrons_per_atom": 0.7, "centre_eV": -5.23, "lower_mark_eV": -8.9, "upper_mark_eV": -2.5}, "O 2p": {"electrons_per_atom": 4.6, "centre_eV": -3.08, "lower_mark_eV": -6.3, "upper_mark_eV": -0.7}, "N 2p": {"electrons_per_atom": 3.2, "centre_eV": -4.95, "lower_mark_eV": -10.4, "upper_mark_eV": -0.7}}, "shares_within_0.3_eV_of_the_valence_band_top_percent": {"C 2p": 58, "N 2p": 29, "O 2p": 10, "H 1s": 3, "the rest": 1}, "shares_within_0.3_eV_of_the_conduction_band_bottom_percent": {"C 2p": 57, "O 2p": 18, "N 2p": 18, "H 1s": 2, "the rest": 5}, "shares_of_the_highest_filled_state_percent": {"N 2p": 49, "C 2p": 36, "O 2p": 12, "H 1s": 3, "the rest": 1}, "shares_of_the_lowest_empty_state_percent": {"C 2p": 60, "O 2p": 17, "N 2p": 15, "H 1s": 2, "the rest": 6}}, "ground_state": {"method": "r²SCAN+rVV10", "program": "our DFT code", "energy_above_hull_meV_per_atom": 200, "magnetic_order": "none"}, "notes_on_the_results": {"notes": ["What a shell has below the lowest energy that is counted, as in the 2s bands of N, O and F, is left out, so its count can be short. That limit may run through a band here, so the marks and centres of N 2p may depend on it.", "The remaining notes are on the crystal's structure and ground state.", "Its volume ends 7% smaller and its cell's b ends 6% shorter than in the measured structure from which it began. The calculation leaves out thermal and zero-point expansion."]}, "run_times": {"this_property": ["Our DFT code, r²SCAN+rVV10 single point with density of states (68 atoms, 36 k-points, 336-point k-mesh for the density of states): 3.1 min on 16 vCPUs (Intel Xeon)."]}}